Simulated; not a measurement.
{"formula": "BaPd4B", "space_group": "Pnma", "property": "electron–phonon coupling and superconductivity", "method": {"name": "Harmonic phonons and their coupling to the electrons by linear response in r²SCAN, without spin–orbit coupling, and then the isotropic Eliashberg equations, with an assumed μ* of 0.13, the conventional value (arXiv:cond-mat/9604124), which we take at the phonons' root mean square energy", "program": "dft", "known_error": "In our tests on 39 superconductors it gave 0.3 to 5.5 times the measured transition temperature, and typically 1.3 times, on 20 its λ was typically 1.5 times the value inferred from experiment, and a few metals that hardly superconduct, or don't, got transitions of up to 12 K."}, "notes": ["The mesh of phonons stands for a supercell 12 Å wide. The electrons' smearing of 0.4 eV, with which the phonons were calculated, can hide a weak charge-density wave. For the sums over the Fermi surface, the phonons and their coupling were interpolated onto a much denser mesh.", "A transition temperature of zero means that none was found down to 0.1 K."], "caution": "Some of these results are doubtful; see the notes after them.", "structure": {"cell": {"a": 6.14, "b": 5.642, "c": 12.064}, "sites": [["Ba", "4c", 0.1862, 0.25, 0.1645], ["Pd", "4c", 0.1077, 0.25, 0.7323], ["Pd", "4c", 0.4364, 0.25, 0.5595], ["Pd", "8d", 0.1664, 0.506, 0.4185], ["B", "4c", 0.097, 0.25, 0.5517]], "relaxed_in": "r²SCAN", "starting_structure": "a calculated one from the Materials Project"}, "values": {"electron_phonon_coupling_lambda": 0.18, "lambda_by_the_element_that_moves": {"Ba": 0.04, "Pd": 0.11, "B": 0.03}, "three_lowest_branches_share_of_lambda_percent": 11, "most_strongly_coupled_share_of_the_zone_that_gives_half_of_lambda_percent": 40, "superconducting_temperature_K": 0.0, "superconducting_temperature_at_other_mu_star_K": {"0.10": 0, "0.16": 0}, "superconducting_temperature_anisotropic_K": 0.0, "sommerfeld_coefficient_with_phonon_enhancement_mJ_per_K2_per_mol_of_formula_units": 3.8, "states_of_both_spins_at_fermi_level_per_eV_per_atom": 0.23, "plasma_energy_eV": 2.8, "root_mean_square_fermi_speed_1e6_m_per_s": 0.48, "coupling_weighted_logarithmic_mean_phonon_energy_meV": 14, "coupling_weighted_root_mean_square_phonon_energy_meV": 26, "lambda_times_mean_square_phonon_energy_meV2": 120, "phonon_energy_below_which_half_of_lambda_lies_meV": 12, "highest_phonon_energy_meV": 70}, "ground_state": {"method": "r²SCAN", "program": "dft", "energy_above_hull_meV_per_atom": 0, "magnetic_order": "none"}, "notes_on_the_results": {"notes": ["With an eighth of the points on the mesh for the Fermi surface, λ comes out within 1%. The full mesh's density of states is within 3% of the converged one. The phonons' own mesh wasn't refined. At q = (0, 0, 0.5), q = (0, 0.5, 0.5), q = (0.5, 0, 0), q = (0.5, 0, 0.5), q = (0.5, 0.5, 0) and q = (0.5, 0.5, 0.5) in the reciprocal axes of the cell that is given, where a distortion would double the primitive cell, the phonons are merely interpolated, so an instability there could be missed."]}, "run_times": {"this_property": ["r²SCAN single point (24 atoms, 24 k-points): 28 s on 4 vCPUs (Intel Xeon).", "r²SCAN single point (24 atoms, 216 k-points): 30 s on 16 vCPUs (Intel Xeon).", "r²SCAN relaxation (24 atoms, 100 k-points, 2 steps): 21 s on 16 vCPUs (Intel Xeon).", "r²SCAN DFPT electron–phonon coupling with its ground state, Boltzmann resistivity and Eliashberg equations (24 atoms, 108 k-points, 4-point q-mesh, 2,048-point fine k- and q-mesh): 3.9 h on 60 vCPUs (Intel Xeon).", "Together these used 237 vCPU-hours."]}}